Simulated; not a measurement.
{"formula": "Mn4CoAuN2", "space_group": "P-6m2", "property": "relaxed structure and formation energy", "method": {"name": "r²SCAN", "program": "dft", "known_error": "On magnetic metals in our tests, it missed measured formation enthalpies by 0.08 eV per atom and volumes by 2% on average. Its competing phases and elements may have used any of our builds. Put on one zero, their energies agreed within 0.13 meV per atom in nine of ten, but about one magnetic run in fifty ended in another state."}, "notes": ["A learned potential took the relaxation's first steps, and DFT finished it. No distortion of lower symmetry was looked for, except any that an order of spins or orbitals brings, so the crystal may be unstable against one.", "The values with spin–orbit coupling rest on a further run, with no atom moved and the spins started along c. All the others leave it out.", "The hull is built from a list of measured and predicted phases of these elements, in the same method. Most of those were relaxed by a learned potential and then loosely by DFT, which in a few left the potential's cell as it was.", "In our tests the cohesive energies of 22 transition metals missed by 0.4 eV per atom on average, and a compound carries its elements' errors in proportion.", "The states at the Fermi level are averaged over about 0.1 eV.", "A label such as Mn1 counts that element's sites, in the structure's order.", "Our list of phases has no other structure of this formula, so none was compared.", "r²SCAN can give a metal moments that are too large, or that the real one lacks, and can choose the wrong order.", "r²SCAN's large moments on Mn made several metals' volumes over 5% too large in our tests.", "r²SCAN puts the magnetic metals Cr, Fe and Co too low in energy beside many of their compounds, so this crystal's energy above the hull may be too high."], "values": {"formation_energy_eV_per_atom": -0.334, "energy_above_hull_meV_per_atom": 128, "cohesive_energy_eV_per_atom": 4.16, "band_gap_eV": 0.0, "states_at_fermi_level_per_eV_per_atom": 0.42, "unenhanced_sommerfeld_coefficient_mJ_per_K2_per_mol_of_atoms": 1.0, "density_g_per_cm3": 8.86, "volume_Å3_per_atom": 11.8, "magnetic_order": "antiferromagnetic", "kind_of_order_is_decided_in_this_method": true, "net_moment_μB_per_formula_unit": 0.0, "formation_energy_with_spin_orbit_eV_per_atom": -0.339, "band_gap_with_spin_orbit_eV": 0.0, "states_at_fermi_level_with_spin_orbit_per_eV_per_atom": 0.43, "dimensions_of_bonding": 3, "is_polar": false, "nearest_neighbours_Å": {"Mn–N": 2.02, "Mn–Co": 2.56, "Mn–Au": 2.81}, "neighbours": {"Mn1": "3 N at 2.02 Å, 3 Au at 2.81 Å and 9 Mn (3 at 2.86 and 6 at 2.89 Å)", "Mn2": "3 N at 2.05 Å, 3 Co at 2.56 Å and 9 Mn (3 at 2.86 and 6 at 2.89 Å)", "Co": "6 Mn at 2.56 Å and 6 Co at 2.89 Å [anticuboctahedron]", "Au": "6 Mn at 2.81 Å and 6 Au at 2.89 Å [anticuboctahedron]", "N": "6 Mn (3 at 2.02 and 3 at 2.05 Å) [NMn₆ octahedron]"}, "lowest_mixture_of_other_formulas": [{"formula": "Mn3AuN", "space_group": "Pm-3m", "share_of_atoms": 0.625, "formation_energy_eV_per_atom": -0.504, "structure_is_from": "the Materials Project"}, {"formula": "MnN", "space_group": "Fm-3m", "share_of_atoms": 0.25, "formation_energy_eV_per_atom": -0.587, "structure_is_from": "the Materials Project"}, {"formula": "Co", "share_of_atoms": 0.125}], "energy_above_that_mixture_meV_per_atom": 128}, "structure": {"cell": {"a": 2.892, "c": 13.039}, "sites": [["Mn", "2g", 0, 0, 0.3271], ["Mn", "2h", "1/3", "2/3", 0.1486], ["Co", "1a", 0, 0, 0], ["Au", "1d", "1/3", "2/3", 0.5], ["N", "2i", "2/3", "1/3", 0.2399]], "relaxed_in": "r²SCAN", "before_relaxation": {"source": "a calculated one from the Open Quantum Materials Database", "space_group": "P-6m2", "cell": {"a": 2.831, "c": 12.817}, "sites": [["Mn", "2g", 0, 0, 0.3232], ["Mn", "2h", "1/3", "2/3", 0.1513], ["Co", "1a", 0, 0, 0], ["Au", "1d", "1/3", "2/3", 0.5], ["N", "2i", "2/3", "1/3", 0.2385]]}}, "notes_on_the_results": {"notes": ["Through its 3 N, each Mn shares edges with 3 Mn, and corners with 9 Mn (Mn–N–Mn 90 to 179°). That count leaves out Co and Au.", "The formation energy is relative to antiferromagnetic δ-Mn (lower in r²SCAN than its usual form), ferromagnetic fcc Co (lower in r²SCAN than its usual form), fcc Au and N₂ molecules.", "In its magnetic order, a distortion shifts atoms by up to 0.05 Å, which is averaged out in the structure that is given. Before that averaging, Mn2 has 3 N (1 at 2.02 and 2 at 2.06 Å); Mn1 has 3 N (1 at 2.00 and 2 at 2.03 Å)."]}, "run_times": {"relaxation_and_ground_state": ["The learned potential PET-OMat, first guess at the structure, which DFT may not use (8 atoms): 8 s on 4 vCPUs (AMD EPYC).", "r²SCAN single point, 16 runs (8 atoms, spin-polarised): from 11 s (128 k-points) to 78 s (1,156 k-points) on 4 vCPUs (Intel Xeon), summing to 9.8 min.", "r²SCAN single point, 15 runs (16 atoms, spin-polarised): from 11 s (392 k-points, light settings) to 46 s (294 k-points, light settings) on 16 vCPUs, summing to 5.3 min.", "r²SCAN relaxation, 7 runs (spin-polarised): from 22 s to 58 s (both of those: 16 atoms, 216 k-points, 7 steps) on 16 vCPUs, summing to 4.2 min.", "r²SCAN single point, 2 runs (8 atoms, 507 k-points, spin-polarised, light settings): 58 to 77 s each on 4 vCPUs (Intel Xeon).", "r²SCAN single point with band energies (16 atoms, 468 k-points, bands at 234 k-points, spin-polarised): 48 s on 16 vCPUs (AMD EPYC).", "r²SCAN single point with density of states (16 atoms, 120 k-points, 960-point k-mesh for the density of states, spin-polarised): 21 s on 16 vCPUs (AMD EPYC).", "r²SCAN+SOC single point with density of states (16 atoms, 120 k-points, 960-point k-mesh for the density of states): 2.5 min on 16 vCPUs (Intel Xeon).", "Together these used 4.3 vCPU-hours."]}}